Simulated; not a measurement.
{"material": "amorphous Ge₆Sb₆Te₈₈", "nominal_atomic_percent": {"Ge": 6.0, "Sb": 6.0, "Te": 88.0}, "how_its_cells_were_made": "A learned potential (a NEP) cooled 6 melts of about 100 atoms (starting temperature 1200 K) at 0.7 K/ps, under 0.3 GPa, and another, PET-MAD, annealed them. VASP, in r²SCAN+rVV10 without spin, then relaxed each glass's atoms and volume at 0 K. The melts were cooled under a load, which was chosen to bring six trial glasses near their measured densities. So fast a quench leaves more disorder than a real glass has, and the composition may really crystallise or unmix.", "cell": "Number 2 of 6. One cell's values scatter about the glass's.", "atoms_in_the_cell": {"Ge": 6, "Sb": 6, "Te": 88}, "structure": {"method": "A learned potential's quench, last relaxed in r²SCAN+rVV10 by our DFT code.", "cubic_cell_side_angstrom": 15.362, "positions_angstrom": {"Ge": [[4.15, 9.22, 2.12], [11.26, 11.06, 2.9], [1.35, 7.17, 0.49], [5.89, 0.39, 13.0], [8.79, 1.82, 4.56], [5.27, 3.57, 5.55]], "Sb": [[7.18, 11.67, 9.36], [6.84, 14.83, 3.95], [15.01, 1.63, 8.01], [8.11, 7.14, 10.88], [11.59, 7.54, 3.96], [12.52, 3.3, 3.41]], "Te": [[11.49, 6.55, 12.1], [7.97, 14.7, 1.14], [14.53, 3.03, 0.37], [13.15, 12.51, 10.65], [10.39, 9.84, 5.05], [14.49, 9.05, 8.98], [7.63, 3.61, 2.85], [14.48, 6.24, 1.57], [0.8, 13.01, 3.08], [5.23, 11.9, 6.87], [0.19, 0.45, 15.05], [11.67, 11.58, 14.38], [12.4, 0.8, 8.6], [8.61, 13.83, 8.11], [2.14, 15.04, 1.65], [6.64, 1.46, 15.28], [3.3, 5.73, 1.5], [12.05, 2.93, 14.45], [9.79, 8.3, 8.73], [11.42, 4.78, 9.17], [0.5, 14.07, 9.29], [6.99, 12.46, 14.23], [7.21, 2.39, 6.92], [9.64, 11.21, 10.93], [8.9, 3.08, 12.68], [2.99, 3.94, 13.44], [13.0, 4.2, 12.04], [6.08, 15.01, 7.09], [12.01, 7.26, 14.73], [10.56, 5.33, 0.81], [4.83, 1.97, 3.52], [11.24, 14.34, 14.32], [15.16, 1.75, 10.91], [10.92, 13.67, 3.27], [0.12, 11.28, 11.63], [14.03, 7.89, 6.53], [0.29, 5.63, 4.03], [4.19, 13.57, 3.75], [14.35, 1.46, 4.66], [2.44, 8.17, 6.08], [7.56, 14.02, 11.98], [4.67, 8.98, 4.69], [7.43, 5.2, 13.88], [4.29, 4.77, 9.12], [4.97, 5.63, 12.59], [5.46, 11.5, 1.65], [1.39, 7.53, 9.56], [3.6, 12.86, 10.89], [0.23, 9.22, 4.61], [14.63, 9.29, 13.47], [3.37, 0.37, 5.45], [10.03, 5.9, 6.96], [2.91, 12.67, 14.9], [9.02, 3.55, 9.99], [3.0, 2.13, 11.14], [5.81, 2.15, 11.08], [12.97, 14.69, 1.61], [7.73, 9.66, 7.42], [10.67, 15.2, 11.64], [10.8, 3.22, 5.71], [9.27, 7.21, 2.41], [7.56, 10.39, 3.21], [13.18, 9.38, 2.35], [11.83, 15.08, 6.1], [0.21, 5.09, 10.06], [0.96, 12.14, 7.33], [1.69, 9.66, 1.38], [3.11, 15.04, 9.02], [14.38, 12.32, 1.07], [5.66, 8.55, 10.42], [10.73, 1.63, 2.06], [3.0, 4.02, 6.78], [6.09, 9.96, 13.23], [5.73, 6.95, 8.06], [6.49, 5.59, 4.42], [1.14, 3.03, 3.66], [14.71, 4.45, 7.49], [3.25, 10.96, 8.65], [8.11, 12.45, 5.16], [13.42, 15.29, 12.56], [3.35, 14.92, 13.18], [1.05, 7.13, 13.24], [5.06, 7.5, 0.36], [13.36, 12.68, 6.18], [9.12, 9.14, 12.68], [12.08, 11.39, 8.27], [9.59, 10.93, 0.87], [3.3, 10.57, 13.0]]}}, "density": {"method": "The volume that VASP's r²SCAN+rVV10 gave after the learned potential's quench.", "known_error": "It was about 4% under the measured density in 32 chalcogenide glasses and films.", "g_per_cm3": 5.68}, "thermal_conductivity": {"method": "Calculated by the harmonic theory of Allen and Feldman, in r²SCAN+rVV10 without spin, by our plane-wave PAW DFT code. That relaxed the cell's atoms again at its volume, to 0.003 eV/Å, and found its force constants by perturbation theory, at 300 eV and Γ. They were interpolated to 4×4×4 wavevectors, with the long-ranged forces of the Born charges. A mode's diffusivity sums its couplings to the others by the heat flux, and we gave that sum's delta function a Gaussian's standard deviation of 0.26 meV, which is four spacings of the lower half of the modes. The modes have Bose–Einstein statistics, and the structure is frozen at every temperature. Anharmonicity, the long free paths of sound waves, any electrons' heat and a film's interfaces are left out.", "known_error": "It usually reads low, and it failed its check on changes. For about 35 chalcogenide glasses and films at room temperature, it gave a median of about 0.75 of the measured value, and 0.6 to 1.15 for eight in ten. Most bulk selenides read about 0.7, as did Ge₂Sb₂Te₅, the best-measured film, while one laboratory's films and two Te-rich glasses mostly read high. It followed the changes among bulk Ge–Ga–Se glasses, but among like tellurides it did worse than assuming none. Other temperatures are unchecked, and many such glasses soften or crystallise below 600 K.", "at_300_k_w_per_m_k": 0.132, "along_x_y_and_z_at_300_k_w_per_m_k": [0.12, 0.138, 0.139], "by_temperature_w_per_m_k": {"100 K": 0.126, "150 K": 0.13, "200 K": 0.131, "250 K": 0.132, "300 K": 0.132, "400 K": 0.133, "500 K": 0.133, "600 K": 0.133}}, "dielectric_response": {"method": "Perturbation theory in r²SCAN+rVV10 by our DFT code, on one shifted k-point, with the ions' part from the harmonic modes at Γ. One soft mode can dominate that part in a cell.", "known_error": "These weren't checked against measurements, and defect levels in a quenched cell's gap can inflate them. In 99 chalcogenide cells the electronic constant was a median 6% above that of a method in VASP, and the static one 9%. In this cell, the program warned that the k-points may be too few for this response.", "electronic_dielectric_constant": 21.2, "static_dielectric_constant": 62.1, "mean_born_charges_e": {"Ge": 2.06, "Sb": 3.38, "Te": -0.37}}, "run_times": ["r²SCAN+rVV10 relaxation, perturbation theory with a field and Allen–Feldman sums in our DFT code (100 atoms): 3,497 s on 16 vCPUs (AMD EPYC)."]}